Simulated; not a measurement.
{"formula": "CeY3N4", "space_group": "Cmmm", "property": "band gap", "method": {"name": "HSE06, without phonons or spin–orbit coupling", "program": "dft", "known_error": "In our tests HSE06 left no gap in two magnets that are measured to have one of about 1 eV or more."}, "notes": ["The calculation keeps the crystal's symmetry, so it could miss a gap that needs orbitals or charges to order, or atoms to pair.", "The remaining notes are on the crystal's structure and ground state.", "r²SCAN leaves the 4f electron of trivalent Ce at the Fermi level, which can make an insulator a metal. A partly filled 4f shell has several states in r²SCAN, and a calculation can end in one that is up to 0.1 eV per atom above the lowest.", "r²SCAN can give a metal moments that are too large, or that the real one lacks, and can choose the wrong order."], "caution": "Some of these results are doubtful; see the notes after them.", "values": {"band_gap_eV": 0.0}, "structure": {"cell": {"a": 6.995, "b": 9.869, "c": 3.494}, "sites": [["Ce", "2a", 0, 0, 0], ["Y", "2b", 0.5, 0, 0], ["Y", "4f", 0.25, 0.25, 0.5], ["N", "4h", 0.2527, 0, 0.5], ["N", "4i", 0, 0.2501, 0]], "relaxed_in": "r²SCAN", "starting_structure": "a calculated one from the Alexandria database"}, "ground_state": {"method": "r²SCAN", "program": "dft", "energy_above_hull_meV_per_atom": 13, "band_gap_eV": 0.0, "magnetic_order": "antiferromagnetic", "kind_of_order_is_decided_in_this_method": false}, "notes_on_the_results": {"notes": ["The moments change markedly in HSE06: one on Ce is 0.05 μB, against 0.48 μB in r²SCAN.", "The remaining notes are on the crystal's structure and ground state.", "The magnetic order is undecided, since the lowest states are too close to rank with confidence."]}, "run_times": {"this_property": ["HSE06 single point with band energies (16 atoms, 72 k-points, bands at 8 k-points, spin-polarised): 14 min on 16 vCPUs (Intel Xeon).", "PBEsol+U single point (16 atoms, 18 k-points, spin-polarised): 27 s on 4 vCPUs (Intel Xeon).", "HSE06 single point (16 atoms, 72 k-points, spin-polarised): 6.0 min on 16 vCPUs (Intel Xeon).", "Together these used 5.4 vCPU-hours."]}}